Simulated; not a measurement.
{"formula": "Al", "space_group": "R-3m", "property": "plasma frequency and Fermi velocity", "method": {"name": "r²SCAN", "program": "The DFT code and BoltzTraP2 26.3.1", "known_error": "In our tests on 28 metals, its plasma frequencies missed the measured ones by 13% in the median and were mostly too high, most of all in the magnets Fe and FeSn, at 1.7 and 2.6 times the measured."}, "notes": ["BoltzTraP2 interpolated the bands from 1128 irreducible k-points. The sums over the Fermi surface are at 300 K, without spin–orbit coupling. The plasma frequency is Drude's, unscreened. All electrons are taken to have one mean free path λ, which isn't calculated. Correlations that make electrons heavier are left out."], "caution": "The crystal's structure or ground state is in some doubt; see the notes after the results.", "structure": {"cell": {"a": 2.821, "c": 20.916}, "sites": [["Al", "3a", 0, 0, 0], ["Al", "6c", 0, 0, 0.2225]], "relaxed_in": "r²SCAN", "starting_structure": "a calculated one from the Open Quantum Materials Database"}, "values": {"plasma_frequency_eV": 11.51, "rms_fermi_velocity_1e5_m_per_s": 14.7, "resistivity_times_mean_free_path_1e-16_ohm_m2": 5.71, "lowest_plasma_frequency_eV": 11.21, "highest_plasma_frequency_eV": 12.07, "resistivity_times_mean_free_path_along_best_axis_1e-16_ohm_m2": 5.35, "resistivity_times_mean_free_path_along_worst_axis_1e-16_ohm_m2": 5.91}, "measured": ["Measured on Al (Fm-3m): plasma energy 15.1 eV (Drude plasma energy).", "Measured on Al (Fm-3m): plasma energy 12.3 eV (Drude fit to optical data).", "Measured on Al (Fm-3m): plasma energy 12.5 eV (Drude fit to optical data).", "Measured on Al (Fm-3m): product of resistivity and mean free path 7.6 10⁻¹⁶ Ω m² (single crystal, by Fuchs' model, residual resistivity against thickness)."], "ground_state": {"method": "r²SCAN", "program": "dft", "energy_above_hull_meV_per_atom": 24, "magnetic_order": "none"}, "notes_on_the_results": {"notes": ["The plasma frequency is 11.21 eV in the ab plane and 12.07 along c, with a root mean square of 11.51. On their own k-mesh, these sums have 0.38 states per eV and atom at the Fermi level.", "The resistivity times λ is 5.91 × 10⁻¹⁶ Ω m² in the ab plane and 5.35 along c, with a harmonic mean of 5.71.", "The remaining notes are on the crystal's structure and ground state.", "Another structure of this formula, a measured one (COD 9012002) in space group Fm-3m, lies 23 meV per atom below the crystal."]}, "run_times": {"this_property": ["r²SCAN single point with band energies, 5 runs (3 atoms, 1,024 k-points): from 6 s (bands at 198 k-points) to 9 s (bands at 1,128 k-points) on 4 vCPUs (AMD EPYC), summing to 33 s.", "BoltzTraP2, band interpolation and Boltzmann transport, 3 runs (3 atoms, 4 bands): from 9 s (198 irreducible k-points) to 16 s (1,128 irreducible k-points) on 4 vCPUs (AMD EPYC), summing to 36 s.", "Together these used 4.6 vCPU-minutes."]}}